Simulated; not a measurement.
{"formula": "AgGa2AsSe2", "space_group": "I-4m2", "property": "spin–orbit splittings at the band edges", "method": {"name": "r²SCAN with spin–orbit coupling", "program": "dft", "known_error": "In our tests on 11 semiconductors with no atom heavier than tellurium, r²SCAN's split-off energies were typically 5% under the measured ones (in Carrier and Wei, arXiv:cond-mat/0403409), while its gaps are usually too narrow, and its spin splittings have had only one test against measurement (Sakano et al., arXiv:1205.3005)."}, "notes": ["The bands, and so the gap, were made self-consistent with spin–orbit coupling, with no atom moved.", "The remaining notes are on the crystal's structure and ground state.", "r²SCAN+rVV10 puts Cu's and Ag's filled d levels too high, so such a compound's gap is typically 0.6 to 1.1 eV too narrow, and can close."], "caution": "Some of these results are doubtful; see the notes after them.", "structure": {"cell": {"a": 3.965, "c": 18.226}, "sites": [["Ag", "2a", 0, 0, 0], ["Ga", "4e", 0, 0, 0.3273], ["As", "2c", 0, 0.5, 0.25], ["Se", "4f", 0, 0.5, 0.5946]], "relaxed_in": "r²SCAN+rVV10", "starting_structure": "a calculated one, made by putting other elements into a structure from the Materials Project or the Crystallography Open Database and relaxing it with the learned potential PET-OMat"}, "values": {"r²SCAN_gap_without_the_coupling_eV": 0.4, "r²SCAN_gap_with_the_coupling_eV": 0.33, "valence_top_at": "Γ", "conduction_bottom_at": "Γ", "valence_spin_splitting_meV": 1, "valence_spin_splitting_coefficient_α_eV_Å": 0.12, "conduction_spin_splitting_meV": 1, "conduction_spin_splitting_coefficient_α_eV_Å": 0.24}, "ground_state": {"method": "r²SCAN+rVV10", "program": "dft", "energy_above_hull_meV_per_atom": 24, "magnetic_order": "none"}, "notes_on_the_results": {"notes": ["r²SCAN's gap with the coupling, 0.33 eV, is well under HSE06's with spin–orbit coupling, 0.85, which can make the spin splittings many times too large.", "Without the coupling, neither edge is a threefold level that lies clear of the other bands, so no split-off energy is given.", "Spins at the valence edge: the band's two branches lie within 1 meV of each other. Near Γ they part by 2αk, with a linear coefficient α of 0.12 eV Å across [0 0 1] and next to nothing along it. The two branches carry next to no spin.", "Spins at the conduction edge: the band's two branches lie within 1 meV of each other. Near Γ they part by 2αk, with a linear coefficient α of 0.24 eV Å across [0 0 1] and next to nothing along it. The spins turn the opposite way to k as k goes round the point, in Dresselhaus's pattern. Their component along any one axis makes up at most 50% of their squared length, with each direction of k weighted by its splitting squared."]}, "run_times": {"this_property": ["r²SCAN single point, 2 runs (6 atoms): 3 s (64 k-points) and 6 s (256 k-points) on 4 vCPUs (AMD EPYC).", "r²SCAN single point with band energies, 3 runs (6 atoms, 243 k-points): from 6 s (bands at 3 k-points) to 12 s (bands at 87 k-points) on 4 vCPUs (AMD EPYC), summing to 24 s.", "r²SCAN+SOC single point with band energies (6 atoms, 100 k-points, with a search for the band edges): 59 s on 16 vCPUs (Intel Xeon).", "Together these used 18 vCPU-minutes."]}}